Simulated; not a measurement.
{"formula": "Cu2HfTe3", "space_group": "C2/m", "property": "point defect", "of": {"defect": "Nb on Hf's site"}, "method": {"name": "HSE06 supercell at one k-point, with the atoms held where r²SCAN left them after a search in PBEsol, and corrected for its size", "program": "VASP 6.6.1, with our DFT code for the band gap and the permittivities, and pydefect 0.10.1 for the correction", "known_error": "Twenty donors' levels were 0.13 eV from measured ones on average, but the eight deeper than 0.1 eV were 0.3 off and the worst 1.2."}, "notes": ["Charges from +1 to −3 were calculated, in a supercell of 48 atoms whose images lie 11.0 Å apart. There, at one mean-value k-point, away from Γ, VASP relaxed 22 defect structures with PBEsol, and then, with r²SCAN, the best at each charge that the defect held. A relaxation stops, often at its first step in the second functional, once it is predicted to gain under 4 meV more in the first or 8 meV in the second, and that gain is counted. One that runs out of steps may have up to 50 meV left. The size correction (after Kumagai and Oba) uses a static permittivity of 11 to 22 by axis, from our DFT code's perturbation theory with r²SCAN. That functional gives this crystal a direct gap of only 0.42 eV, so the permittivity is a rough one, from a coarse k-mesh that avoids the points of high symmetry.", "Where Nb has a partly filled d or f shell, its levels are less sure, since its structures and spins come from semilocal functionals, and a hybrid too can misplace such a shell.", "Only the nearest neighbours are listed, so longer bonds may be left out.", "The remaining notes are on the crystal's structure and ground state.", "The ground state's two gaps alone don't show whether spin–orbit coupling has inverted the bands.", "r²SCAN puts Cu's and Ag's filled d levels too high, so such a compound's gap is typically 0.6 to 1.1 eV too narrow, and can close."], "values": {"host_band_gap_eV": 0.55, "stable_charges": [0], "transition_levels": []}, "structure": {"cell": {"a": 20.421, "b": 4.079, "c": 7.314, "beta": 98.89}, "sites": [["Cu", "4i", 0.0487, 0, 0.1492], ["Cu", "4i", 0.2859, 0, 0.5752], ["Hf", "4i", 0.3535, 0, 0.9469], ["Te", "4i", 0.0807, 0, 0.8226], ["Te", "4i", 0.2496, 0, 0.2176], ["Te", "4i", 0.4152, 0, 0.6389]], "relaxed_in": "r²SCAN", "starting_structure": "a measured one from the Crystallography Open Database"}, "ground_state": {"method": "r²SCAN", "program": "our DFT code", "energy_above_hull_meV_per_atom": 0, "magnetic_order": "none"}, "notes_on_the_results": {"notes": ["VASP then ran HSE06 on four of the defect's structures and on the perfect cell, with the atoms held. Those are the states that were stable in r²SCAN or might become so, with any other spin that lay lowest in PBEsol but that neither of the two could hold, and the hybrid hasn't tested any other charge. The valence-band top is the perfect cell's highest level, moved by r²SCAN's step from its k-point to the true top, and the gap of 0.5 eV is HSE06's by our DFT code. These values leave out spin–orbit coupling, which narrows the ground state's gap by 0.10 eV.", "The defect is neutral at every Fermi level, with no level found in the gap. No positive state was found to be stable in the gap (though the crossing (+1/0) lies only 0.03 eV inside the valence band). No negative state was found to be stable in the gap (though the crossing (0/−1) lies only 0.17 eV inside the conduction band).", "Counting from the valence-band top, the study from r²SCAN's energies, in the same gap, has (+1/0) at 0.16 eV.", "At a charge of 0, with one unpaired electron and 85% of the atoms' spin on one Nb, it has 6 Te at 2.67 to 3.11 Å and 3 Cu at 2.85 to 3.01 Å, where Hf had 6 Te at 2.74 to 3.12 Å and 3 Cu at 2.85 to 3.01 Å."]}, "run_times": {"this_property": ["Our DFT code, r²SCAN single point (12 atoms, 36 k-points): 8 s on 4 vCPUs (AMD EPYC 9R45).", "Our DFT code, HSE06 single point with band energies, 3 runs (12 atoms, 64 k-points): from 3.5 min (bands at 3 k-points) to 6.2 min (bands at 10 k-points) on 16 vCPUs (AMD EPYC), summing to 15 min.", "Our DFT code, HSE06 single point (12 atoms, 64 k-points): 3.0 min on 16 vCPUs (AMD EPYC).", "Our DFT code, r²SCAN single point with band energies (12 atoms, 80 k-points, bands at 4 k-points): 13 s on 4 vCPUs (Intel Xeon 6975P-C).", "Our DFT code, r²SCAN DFPT permittivity and Born charges with their ground state (12 atoms, 36 k-points): 3.2 min on 16 vCPUs (AMD EPYC).", "Our DFT code, r²SCAN DFPT Γ-point phonons with their ground state (12 atoms, 36 k-points): 29 min on 16 vCPUs (Intel Xeon).", "pydefect, finite-size charge corrections, 32 runs: 2 to 3 s each on 4 vCPUs (AMD EPYC), summing to 84 s.", "Its runs, timed or not, include those on the perfect crystal, and the semilocal search for the defect's structures."]}}